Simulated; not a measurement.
{"formula": "Sc5Ni4Au", "space_group": "P4/mmm", "property": "relaxed structure and formation energy", "method": {"name": "r²SCAN", "program": "dft", "known_error": "On alloys and other crystals with few anions or none in our tests, it missed measured formation enthalpies by 0.05 eV per atom and volumes by 1.5% on average. Its competing phases and elements may have used any of our builds. Put on one zero, their energies agreed within 0.13 meV per atom in nine of ten, but about one magnetic run in fifty ended in another state."}, "notes": ["A learned potential took the relaxation's first steps, and DFT finished it. No distortion of lower symmetry was looked for, except any that an order of spins or orbitals brings, so the crystal may be unstable against one.", "The values with spin–orbit coupling rest on a further run, with no atom moved. All the others leave it out.", "The hull is built from a list of measured and predicted phases of these elements, in the same method. Most of those were relaxed by a learned potential and then loosely by DFT, which in a few left the potential's cell as it was.", "In our tests the cohesive energies of 22 transition metals missed by 0.4 eV per atom on average, and a compound carries its elements' errors in proportion.", "The states at the Fermi level are averaged over about 0.1 eV.", "A label such as Sc1 counts that element's sites, in the structure's order.", "The formation energy is relative to hcp Sc (ferromagnetic in r²SCAN, unlike the real metal; the moments lower that metal by about 40 meV per Sc atom), ferromagnetic fcc Ni and fcc Au.", "Our list of phases has no other structure of this formula, so none was compared."], "structure": {"cell": {"a": 3.179, "c": 16.162}, "sites": [["Sc", "1a", 0, 0, 0], ["Sc", "2g", 0, 0, 0.1926], ["Sc", "2g", 0, 0, 0.3851], ["Ni", "2h", 0.5, 0.5, 0.0958], ["Ni", "2h", 0.5, 0.5, 0.2893], ["Au", "1d", 0.5, 0.5, 0.5]], "relaxed_in": "r²SCAN", "before_relaxation": {"source": "a calculated one from the Alexandria database", "space_group": "P4/mmm", "cell": {"a": 3.184, "c": 16.487}, "sites": [["Sc", "1a", 0, 0, 0], ["Sc", "2g", 0, 0, 0.1927], ["Sc", "2g", 0, 0, 0.3845], ["Ni", "2h", 0.5, 0.5, 0.0961], ["Ni", "2h", 0.5, 0.5, 0.2899], ["Au", "1d", 0.5, 0.5, 0.5]]}}, "values": {"formation_energy_eV_per_atom": -0.536, "energy_above_hull_meV_per_atom": 11, "cohesive_energy_eV_per_atom": 4.75, "band_gap_eV": 0.0, "states_at_fermi_level_per_eV_per_atom": 0.73, "unenhanced_sommerfeld_coefficient_mJ_per_K2_per_mol_of_atoms": 1.72, "density_g_per_cm3": 6.67, "volume_Å3_per_atom": 16.34, "magnetic_order": "none", "formation_energy_with_spin_orbit_eV_per_atom": -0.543, "band_gap_with_spin_orbit_eV": 0.0, "states_at_fermi_level_with_spin_orbit_per_eV_per_atom": 0.73, "dimensions_of_bonding": 3, "is_polar": false, "nearest_neighbours_Å": {"Sc–Ni": 2.73, "Sc–Au": 2.92}, "neighbours": {"Sc1": "8 Ni at 2.73 Å and 6 Sc (2 at 3.11 and 4 at 3.18 Å)", "Sc2": "8 Ni at 2.74 Å and 6 Sc (2 at 3.11 and 4 at 3.18 Å)", "Sc3": "4 Ni at 2.73 Å, 4 Au at 2.92 Å and 5 Sc (1 at 3.11 and 4 at 3.18 Å)", "Ni1": "8 Sc (4 at 2.73 and 4 at 2.74 Å) and 6 Ni (1 at 3.10, 1 at 3.13 and 4 at 3.18 Å)", "Ni2": "8 Sc (4 at 2.73 and 4 at 2.74 Å) and 5 Ni (1 at 3.13 and 4 at 3.18 Å)", "Au": "8 Sc at 2.92 Å and 4 Au at 3.18 Å"}, "shortest_distances_of_other_pairs_Å": {"Ni–Au": 3.41}, "lowest_mixture_of_other_formulas": [{"formula": "ScNi", "space_group": "Pm-3m", "share_of_atoms": 0.4, "formation_energy_eV_per_atom": -0.466, "structure_is_from": "the Materials Project"}, {"formula": "Sc2Au", "space_group": "Pnma", "share_of_atoms": 0.3, "formation_energy_eV_per_atom": -0.715, "structure_is_from": "the Materials Project"}, {"formula": "ScNi2", "space_group": "Fd-3m", "share_of_atoms": 0.3, "formation_energy_eV_per_atom": -0.488, "structure_is_from": "the Materials Project"}], "energy_above_that_mixture_meV_per_atom": 11}, "notes_on_the_results": {"notes": ["No lower state came from starting with parallel or opposed spins."]}, "run_times": {"relaxation_and_ground_state": ["The learned potential PET-OMat, first guess at the structure, which DFT may not use (10 atoms): 11 s on 4 vCPUs (AMD EPYC).", "r²SCAN single point, 9 runs (10 atoms): from 12 s (256 k-points, light settings) to 36 s (256 k-points, spin-polarised, light settings) on 4 vCPUs (AMD EPYC), summing to 3.4 min.", "r²SCAN single point, 2 runs (20 atoms, 128 k-points, spin-polarised, light settings): 16 to 19 s each on 16 vCPUs (AMD EPYC).", "r²SCAN relaxation, 2 runs (10 atoms): 9 s (288 k-points, 5 steps) and 12 s (512 k-points, 4 steps) on 16 vCPUs (AMD EPYC).", "r²SCAN single point with band energies (10 atoms, 288 k-points, bands at 162 k-points): 11 s on 16 vCPUs (AMD EPYC).", "r²SCAN single point with density of states (10 atoms, 162 k-points, 1,296-point k-mesh for the density of states): 20 s on 4 vCPUs (AMD EPYC).", "r²SCAN+SOC single point with density of states (10 atoms, 162 k-points, 1,296-point k-mesh for the density of states): 27 s on 16 vCPUs (AMD EPYC).", "Together these used 41 vCPU-minutes."]}}